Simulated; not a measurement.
{"formula": "Sr2AuSb", "space_group": "Fm-3m", "property": "dielectric response", "method": {"name": "r²SCAN perturbation theory for the field, and r²SCAN+rVV10 finite displacements for the vibrations, at 0 K", "program": "dft"}, "notes": ["In our tests on crystals that have gaps under 1.5 eV and no Pb or Bi, the electronic permittivity was up to 40% off.", "The indices and the reflectance, at normal incidence, hold well below the gap and above the vibrations, and the polarisability is by Clausius and Mossotti's relation.", "The listed frequencies are harmonic, at Γ and transverse, with each degenerate set given once. Stability away from Γ wasn't calculated.", "The values leave out spin–orbit coupling.", "The remaining notes are on the crystal's structure and ground state.", "Without spin–orbit coupling, a narrow gap in r²SCAN+rVV10 of a compound of Sb, Te, Hg or Tl can be too wide as well as too narrow.", "With spin–orbit coupling a gap in r²SCAN+rVV10 is usually too narrow, so it needn't be nearer the real one than the gap without."], "caution": "Some of these results are doubtful; see the notes after them.", "values": {"static_permittivity": 29.1, "electronic_permittivity": 18.6, "ionic_permittivity": 10.5, "refractive_index": 4.31, "principal_refractive_indices": [4.315, 4.315, 4.315], "birefringence": 0.0, "reflectance_below_the_gap": 0.389, "electronic_polarisability_Å3_per_formula_unit": 24.5, "static_permittivity_tensor": [[29.1, 0, 0], [0, 29.1, 0], [0, 0, 29.1]], "electronic_permittivity_tensor": [[18.6, 0, 0], [0, 18.6, 0], [0, 0, 18.6]], "born_charges_e": [{"site": "Sr", "mean": 2.7}, {"site": "Au", "mean": -0.84}, {"site": "Sb", "mean": -4.55}], "infrared_active_frequencies_cm-1": [47, 117], "permittivity_that_each_adds": [0.43, 10.1], "other_optical_frequencies_cm-1": [122], "highest_polar_longitudinal_frequency_cm-1": 145}, "structure": {"cell": {"a": 7.834}, "sites": [["Sr", "8c", 0.25, 0.25, 0.25], ["Au", "4a", 0, 0, 0], ["Sb", "4b", 0.5, 0.5, 0.5]], "relaxed_in": "r²SCAN+rVV10", "starting_structure": "a calculated one from the Materials Project"}, "ground_state": {"method": "r²SCAN+rVV10", "program": "dft", "energy_above_hull_meV_per_atom": 16, "magnetic_order": "none"}, "notes_on_the_results": {"notes": ["The least direct gap is only 1.04 eV in r²SCAN+rVV10, whose gaps are usually too narrow, so the electronic permittivity and the figures that grow with it may be too large. In our tests r²SCAN's ε∞ was 7% above measurement in GaAs, but 29% in Cu₂O, whose band edge has d states.", "Of the 10.5 that the ions add to the mean permittivity, 10.1 comes from the vibration at 117 cm⁻¹ (kinetic energy 56% Sb and 44% Sr). The lowest vibration that adds 0.1 or more is at 47 cm⁻¹ (60% Au, 20% Sr and 20% Sb), and adds 0.43. The polar vibrations' mean frequency, weighted by what each adds and taken over inverse squares, is 106 cm⁻¹.", "The lowest optical vibration's kinetic energy is 60% Au, 20% Sr and 20% Sb, and the highest one's 100% Sr.", "The structure's symmetry forbids piezoelectricity."], "on_the_method": {"known_error": "In our tests against measurements, in r²SCAN, electronic permittivities over 5, in transition metals' compounds, were typically 16% too high (12 crystals), and static ones from 20 to 40 were 16% off (20, mostly measured at room temperature)."}}, "run_times": {"this_property": ["r²SCAN+rVV10 finite-difference Γ-point phonons with their ground state (4 atoms, 6×6×6 k-mesh): 40 s on 4 vCPUs (Intel Xeon Platinum 8375C).", "r²SCAN DFPT permittivity and Born charges with their ground state (4 atoms, 6×6×6 k-mesh, 13×13×13 k-mesh for the density and further k-points of its own for the field's response): 84 s on 4 vCPUs (AMD EPYC).", "Together these used 8.3 vCPU-minutes."]}}